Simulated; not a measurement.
{"formula": "Cu2Ti5S10", "space_group": "P-1", "property": "plasma frequency and Fermi velocity", "method": {"name": "r²SCAN", "program": "The DFT code and BoltzTraP2 26.3.1", "known_error": "In our tests on 28 metals, its plasma frequencies missed the measured ones by 13% in the median and were mostly too high, most of all in the magnets Fe and FeSn, at 1.7 and 2.6 times the measured."}, "notes": ["BoltzTraP2 interpolated the bands from 3017 irreducible k-points. The sums over the Fermi surface are at 300 K, without spin–orbit coupling. The plasma frequency is Drude's, unscreened. All electrons are taken to have one mean free path λ, which isn't calculated. Correlations that make electrons heavier are left out."], "structure": {"cell": {"a": 5.901, "b": 6.774, "c": 8.305, "alpha": 107.12, "beta": 110.33, "gamma": 90.51}, "sites": [["Cu", "2i", 0.1113, 0.7144, 0.2165], ["Ti", "1a", 0, 0, 0], ["Ti", "2i", 0.2007, 0.3977, 0.4039], ["Ti", "2i", 0.3973, 0.7995, 0.8015], ["S", "2i", 0.0199, 0.9474, 0.7009], ["S", "2i", 0.18, 0.4521, 0.699], ["S", "2i", 0.2207, 0.3499, 0.1021], ["S", "2i", 0.3818, 0.8544, 0.0996], ["S", "2i", 0.4203, 0.7481, 0.5049]], "relaxed_in": "r²SCAN", "starting_structure": "a calculated one from the Materials Project"}, "values": {"plasma_frequency_eV": 2.37, "rms_fermi_velocity_1e5_m_per_s": 2.86, "resistivity_times_mean_free_path_1e-16_ohm_m2": 27.0, "lowest_plasma_frequency_eV": 1.55, "highest_plasma_frequency_eV": 2.81, "resistivity_times_mean_free_path_along_best_axis_1e-16_ohm_m2": 19.6, "resistivity_times_mean_free_path_along_worst_axis_1e-16_ohm_m2": 58.1}, "ground_state": {"method": "r²SCAN", "program": "dft", "energy_above_hull_meV_per_atom": 45, "magnetic_order": "none"}, "notes_on_the_results": {"notes": ["The plasma frequency is 2.81 eV at 15° from a, 2.56 at 6° from [111] and 1.55 at 19° from [01−1], with a root mean square of 2.37. On their own k-mesh, these sums have 0.46 states per eV and atom at the Fermi level.", "The resistivity times λ is 19.6 × 10⁻¹⁶ Ω m² at 10° from a, 23.4 at 10° from [111] and 58.1 at 19° from [1−11], with a harmonic mean of 27.0."]}, "run_times": {"this_property": ["r²SCAN single point with band energies, 10 runs (17 atoms, 180 k-points): from 24 s (bands at 529 k-points) to 67 s (bands at 1,006 k-points) on 16 vCPUs (AMD EPYC), summing to 6.5 min.", "BoltzTraP2, band interpolation and Boltzmann transport, 4 runs (17 atoms): from 3 s (6 bands, 141 irreducible k-points) to 50 s (6 bands, 3,017 irreducible k-points) on 4 vCPUs (AMD EPYC), summing to 61 s.", "Together these used 1.8 vCPU-hours."]}}